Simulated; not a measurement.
{"material": "amorphous Ge₃₉Te₃₇Se₂₄", "family": "selector and phase-change alloys", "design": {"base": "Ge", "second": "Se", "second_percent": 24, "third": "Te", "third_percent": 37, "fourth": null, "fourth_percent": 0}, "nominal_atomic_percent": {"Ge": 39.0, "Se": 24.0, "Te": 37.0}, "method": "One cell of this glass, which learned potentials quenched from the melt and DFT then relaxed. One cell's values scatter about the glass's. The melts were cooled under a load, which was chosen to bring six trial glasses near their measured densities. So fast a quench leaves more disorder than a real glass has, and the composition may really crystallise or unmix. VASP then calculated the cells in r²SCAN+rVV10 at one k-point, without spin. A cell counts as relaxed if no force is over 0.15 eV/Å. A learned potential proposes how the ions follow a strain or a field, and directions in which it slides are pinned. That can leave one cell's modulus a fifth too high. The moduli are Voigt's averages, an upper bound. Neighbours are counted within 0.4 Å of the sum of their covalent radii but not across four-membered rings, and their means are over the atoms. The mean bond length averages each kind of bond's median. The formation energy is from the elements' crystals and molecules, whose runs had their own cutoff and k-meshes, with no correction. The electrons' responses are plain r²SCAN's. The spectrum is of independent electrons on a finer mesh, with the empty bands raised by HSE06's shift. Tauc's line is fitted where α is 100,000 to 400,000 per cm. The index is at 1550 nm, from that spectrum alone. The index leaves out the defects' absorption, below the Tauc gap or under 0.25 eV in r²SCAN. A nearly gapless cell's index can be a fifth from the others'.", "check_against_measurements": {"summary": "Against measurements on chalcogenide films and glasses, this method's mean error, and its root-mean-square error in a change, were: density 3% low and 4% (32 cases, and 1 with no value); Young's modulus 14% low and 20% (32 cases); index 7% high and 11% (18 cases); dielectric constant κ 4% high and 24% (8 cases, and 2 with no value); Tauc gap 22% low and 29% (27 cases). Over amorphous materials of all sorts, they were 1% high and 2% for 50 bond lengths, and 1% high and 13% for 53 coordination numbers. Between like materials the Tauc gap did no better than predicting no change. There were too few cases to judge dielectric constant κ. No formation energy or thermal conductivity was compared.", "properties": {"density": {"bar": "met", "least_change_taken_as_resolved": "10%"}, "Young's modulus": {"bar": "missed, with an error in a change of 20%, against a bar of 13% and 44% for predicting no change", "least_change_taken_as_resolved": "22%"}, "refractive index": {"bar": "missed, with an error in a change of 11%, against a bar of 3.5% and 22% for predicting no change", "least_change_taken_as_resolved": "13%"}, "mean bond length": {"bar": "missed, with an error in a change of 2.7% among films, against a bar of 2% and 22% for predicting no change", "least_change_taken_as_resolved": "4%"}, "mean coordination number": {"bar": "missed, with an error in a change of 13% (15% among films), against a bar of 10% and 69% for predicting no change", "least_change_taken_as_resolved": "17%"}}, "failed": {"Tauc gap, between like materials": "an error in a change of 29%, against a bar of 9% and 24% for predicting no change"}}, "atoms_in_the_cell": {"Ge": 39, "Se": 24, "Te": 37}, "density_g_per_cm3": 4.963, "youngs_modulus_gpa": 20.186, "mean_coordination": 2.76, "mean_bond_length_angstrom": 2.549, "formation_energy_ev_per_atom": -0.037, "bulk_modulus_gpa": 16.986, "shear_modulus_gpa": 7.752, "failures": [], "structure_from_the_learned_potential": {"cubic_cell_side_angstrom": 14.609, "positions_angstrom": {"Ge": [[0.677, 2.669, 9.285], [11.277, 3.431, 2.603], [1.04, 9.866, 9.763], [5.73, 6.872, 12.598], [4.49, 6.587, 10.541], [1.498, 1.188, 6.223], [1.231, 13.875, 9.162], [11.179, 0.553, 11.713], [6.544, 8.21, 4.627], [10.24, 5.432, 7.913], [9.58, 2.003, 8.64], [13.998, 0.273, 4.034], [7.612, 4.515, 10.53], [9.211, 6.86, 12.95], [10.03, 10.629, 12.231], [11.866, 2.036, 0.669], [4.776, 4.974, 4.501], [3.747, 9.643, 6.473], [9.022, 12.963, 9.071], [7.044, 9.544, 14.492], [12.42, 11.624, 12.172], [12.662, 7.156, 6.81], [6.522, 11.519, 6.71], [2.722, 6.42, 4.692], [8.802, 0.552, 1.842], [5.8, 1.945, 1.967], [10.713, 8.828, 0.717], [3.078, 4.219, 7.355], [0.516, 4.288, 14.53], [14.514, 10.129, 5.512], [3.554, 13.771, 3.258], [12.193, 10.44, 8.496], [7.334, 13.614, 3.288], [3.265, 12.822, 12.333], [14.346, 10.501, 13.498], [13.475, 6.578, 1.152], [3.137, 9.728, 12.674], [2.577, 5.029, 10.989], [5.725, 13.538, 0.107]], "Se": [[11.091, 14.512, 1.484], [7.494, 8.508, 12.076], [12.519, 4.836, 7.4], [13.422, 11.905, 9.932], [0.986, 3.548, 6.424], [8.968, 3.656, 7.028], [6.023, 12.098, 1.976], [13.387, 5.612, 13.579], [1.436, 10.732, 7.2], [6.053, 5.581, 9.029], [14.187, 7.765, 5.083], [0.822, 8.734, 12.337], [9.783, 5.582, 10.352], [2.684, 12.044, 10.141], [9.302, 13.661, 11.352], [4.824, 3.203, 6.15], [3.228, 3.168, 9.539], [4.459, 11.915, 5.732], [12.867, 13.907, 12.833], [5.455, 12.003, 12.903], [7.861, 2.144, 10.315], [11.194, 8.359, 12.868], [1.727, 1.096, 3.79], [0.832, 5.507, 1.955]], "Te": [[3.325, 0.32, 7.776], [8.088, 7.298, 1.043], [0.102, 5.109, 10.323], [6.759, 4.508, 13.02], [13.586, 9.281, 1.187], [9.589, 14.534, 7.086], [2.884, 4.146, 13.408], [10.404, 2.568, 13.215], [8.674, 2.971, 2.786], [1.107, 11.399, 3.532], [9.64, 10.451, 8.857], [7.274, 5.756, 4.729], [8.305, 9.405, 3.117], [4.318, 4.092, 2.107], [4.315, 7.959, 14.427], [12.424, 2.266, 4.628], [13.213, 8.148, 9.163], [5.659, 0.624, 4.493], [11.4, 6.038, 2.669], [4.053, 8.621, 3.811], [14.436, 1.791, 0.371], [14.039, 14.288, 6.577], [6.448, 12.67, 9.037], [3.989, 9.059, 10.082], [3.883, 0.683, 11.734], [2.944, 6.782, 7.363], [6.696, 8.947, 7.13], [1.148, 0.859, 11.475], [10.117, 7.613, 6.486], [13.478, 12.756, 2.582], [8.533, 11.979, 5.002], [1.537, 12.357, 14.282], [7.734, 0.456, 14.061], [9.602, 11.264, 0.243], [12.172, 11.136, 5.999], [3.685, 0.471, 0.799], [12.039, 1.841, 9.617]]}}, "structure_relaxed_by_dft": {"cubic_cell_side_angstrom": 14.677, "positions_angstrom": {"Ge": [[0.773, 2.666, 9.247], [11.225, 3.482, 2.791], [1.269, 9.907, 9.751], [5.763, 6.92, 12.683], [4.484, 6.601, 10.64], [1.493, 1.186, 6.153], [1.202, 14.011, 9.163], [11.189, 0.574, 11.832], [6.619, 8.258, 4.602], [10.243, 5.432, 8.068], [9.559, 2.014, 8.77], [14.023, 0.407, 3.7], [7.626, 4.528, 10.649], [9.297, 6.961, 13.093], [10.092, 10.832, 12.197], [11.809, 2.068, 0.851], [4.831, 4.986, 4.457], [3.86, 9.673, 6.468], [9.102, 13.004, 9.18], [7.113, 9.614, 14.576], [12.503, 11.778, 12.064], [12.711, 7.16, 6.977], [6.633, 11.554, 6.743], [2.748, 6.416, 4.645], [8.842, 0.484, 1.923], [5.788, 1.809, 2.031], [10.875, 9.01, 0.626], [3.099, 4.249, 7.342], [0.403, 4.289, 14.601], [14.656, 10.012, 5.567], [3.438, 13.966, 3.395], [12.269, 10.533, 8.483], [7.363, 13.621, 3.326], [3.324, 12.809, 12.336], [14.435, 10.699, 13.354], [13.401, 6.71, 1.0], [3.106, 9.75, 12.739], [2.531, 5.057, 11.048], [5.727, 13.531, 0.163]], "Se": [[11.122, 14.538, 1.596], [7.538, 8.541, 12.169], [12.53, 4.852, 7.629], [13.371, 12.179, 9.796], [0.991, 3.567, 6.449], [8.935, 3.682, 7.172], [6.036, 12.098, 2.041], [13.282, 5.427, 13.597], [1.489, 10.751, 7.264], [6.093, 5.614, 9.135], [14.24, 7.641, 5.207], [0.812, 8.739, 12.499], [9.825, 5.551, 10.475], [2.747, 12.153, 10.082], [9.311, 13.729, 11.478], [4.847, 3.23, 6.121], [3.261, 3.218, 9.556], [4.551, 11.959, 5.774], [12.952, 14.032, 12.85], [5.514, 12.021, 12.975], [7.83, 2.147, 10.438], [11.235, 8.498, 12.836], [1.892, 1.3, 3.784], [0.762, 5.638, 1.834]], "Te": [[3.315, 0.361, 7.755], [8.078, 7.35, 1.119], [0.117, 5.153, 10.222], [6.823, 4.571, 13.148], [13.564, 9.74, 0.998], [9.577, 14.618, 7.196], [2.781, 4.088, 13.444], [10.431, 2.569, 13.364], [8.608, 2.882, 2.911], [1.272, 11.256, 3.629], [9.714, 10.483, 8.91], [7.308, 5.785, 4.738], [8.464, 9.399, 3.148], [4.413, 4.053, 2.077], [4.256, 7.968, 14.46], [12.446, 2.337, 4.744], [13.313, 8.28, 9.252], [5.715, 0.56, 4.594], [11.37, 6.036, 2.636], [4.108, 8.609, 3.79], [14.384, 1.81, 0.628], [14.122, 14.36, 6.393], [6.514, 12.701, 9.076], [4.068, 9.114, 10.156], [3.996, 0.607, 11.824], [3.009, 6.798, 7.333], [6.771, 8.965, 7.12], [1.281, 0.896, 11.508], [10.168, 7.59, 6.595], [13.812, 12.435, 2.4], [8.649, 12.061, 5.046], [1.53, 12.5, 14.244], [7.712, 0.458, 14.246], [9.535, 11.359, 0.125], [12.307, 11.055, 5.943], [3.663, 0.373, 0.843], [12.005, 1.908, 9.738]]}}, "run_times": ["melt and quench on a learned NEP in LAMMPS, and an anneal on PET-MAD-S 1.6, 6 runs (100 atoms): 1,294 to 1,325 s each on 4 vCPUs (AMD EPYC).", "r²SCAN+rVV10 relaxation in VASP, 6 runs (100 atoms): 561 to 1,905 s each on 16 vCPUs (AMD EPYC, Intel Xeon).", "r²SCAN response to a field in VASP, 4 runs (100 atoms): 2,480 to 3,074 s each on 16 vCPUs (AMD EPYC).", "r²SCAN+rVV10 force constants in VASP, 4 runs (100 atoms): 388 to 920 s each on 16 vCPUs (AMD EPYC, Intel Xeon).", "r²SCAN+rVV10 elastic constants in VASP, 6 runs (100 atoms): 631 to 1,219 s each on 16 vCPUs (AMD EPYC, Intel Xeon).", "HSE06 levels in VASP, 4 runs (100 atoms): 217 to 705 s each on 16 vCPUs (AMD EPYC).", "r²SCAN optical spectrum in VASP, 4 runs (100 atoms): 627 to 750 s each on 16 vCPUs (AMD EPYC, Intel Xeon)."]}